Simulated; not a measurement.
{"formula": "TiFe", "space_group": "Pm-3m", "property": "sound speeds, the Debye temperature, and rough estimates of the thermal conductivity", "method": {"name": "Christoffel's equation for sound, starting from the crystal as relaxed in OFR2", "program": "VASP 6.6.1", "run_in": "OFR2", "by_quantity": ["Debye temperature, longitudinal speed of sound, transverse speed of sound: OFR2, from the elastic constants"], "in_general": "The elastic constants, from strained cells in the ground state's own method, give the speeds and the Debye temperature. Cahill's model gives the conductivity of a glass, and Slack's formula a rough one for the crystal, with no scattering calculated and the anharmonicity guessed from Poisson's ratio. In our test on 51 measured crystals, with r²SCAN's elastic constants, Slack's was typically off by a factor of 2.6, either way. The ground state's own program gives the stresses. Our own scripts fit the elastic constants to them, and apply the published formulas."}, "structure": {"cell": {"a": 2.926}, "sites": [["Ti", "1a", 0, 0, 0], ["Fe", "1b", 0.5, 0.5, 0.5]], "relaxed_in": "OFR2", "starting_structure": "a measured one from the Crystallography Open Database"}, "values": {"longitudinal_sound_speed_of_a_polycrystal_in_km/s": 7.26, "shear_sound_speed_of_a_polycrystal_in_km/s": 4.07, "Debye_mean_of_the_sound_speeds_in_km/s": 4.49, "highest_sound_speed_in_any_direction_in_km/s": 7.87, "lowest_sound_speed_in_any_direction_in_km/s": 3.62, "acoustic_impedance_of_a_polycrystal_in_MRayl": 49.9, "Debye_temperature_from_the_elastic_constants_in_K": 576, "least_lattice_thermal_conductivity_at_300_K_by_Cahill's_model_in_W/(m_K)": 1.27, "lattice_thermal_conductivity_at_300_K_by_Slack's_formula_in_W/(m_K)": null}, "notes_on_the_results": {"notes": ["Sound, from the elastic constants by VASP's OFR2: in a polycrystal 7.26 km/s lengthwise and 4.07 in shear, from a bulk modulus of 211 GPa, a shear modulus of 114 GPa and a density of 6.88 g/cm³. Its acoustic impedance is 49.9 MRayl.", "The three waves' speeds in km/s are 7.87, 3.62 and 3.62 along a. Over all directions they range from 3.62 to 7.87.", "Debye temperature: 576 K, from a mean speed of 4.49 km/s, which is over the single crystal's directions and weights the slowest waves most.", "Cahill's model gives 1.27 W/(m K) at 300 K for the conductivity that its lattice would have as a glass, which is roughly the least that it could have.", "In OFR2 it is a metal, whose electrons carry and scatter heat, so Slack's estimate is left out."]}, "run_times": {"this_calculation": ["The learned potential PET-OMat, finite-difference Hessian to precondition DFT's relaxation, 2 runs (2 atoms): 1 s each on 4 vCPUs (Intel Xeon).", "VASP, OFR2 relaxation in a fixed cell for the elastic constants, 2 runs (2 atoms, 28×28×28 k-mesh, 1 step): 3.5 to 3.7 min each on 32 vCPUs (Intel Xeon).", "Together these used 3.9 vCPU-hours."]}}